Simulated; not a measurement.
{"formula": "Fr2HgCl2F2", "space_group": "I4/mmm", "property": "electric field gradients and quadrupole couplings", "method": {"name": "r²SCAN+rVV10", "program": "dft", "known_error": "These runs use's own PAW data, which differ from the ground state's."}, "notes": ["The gradients are for atoms at rest. Vzz is the tensor's principal value of largest size. A coupling is the size of eQVzz/h, for the isotope's tabulated quadrupole moment Q (Stone, IAEA, INDC(NDS)-0833, 2021).", "Spin–orbit coupling is left out, which can move the gradients at and beside Hg. In our tests it moved some heavy elements' by next to nothing, and Bi's in Bi₂Se₃ by over half.", "We haven't compared a gradient at Fr and Hg with measurement, so the known error doesn't cover it.", "The remaining notes are on the crystal's structure and ground state.", "Nearly all the compounds of Fr from which the hull is built are copies of like elements' compounds, so a missing competing phase is likelier than usual.", "The gap of a halide in r²SCAN+rVV10 is typically 25 to 35% too narrow, by our tests."], "structure": {"cell": {"a": 4.946, "c": 16.038}, "sites": [["Fr", "4e", 0, 0, 0.3775], ["Hg", "2a", 0, 0, 0], ["Cl", "4e", 0, 0, 0.1546], ["F", "4c", 0, 0.5, 0]], "relaxed_in": "r²SCAN+rVV10", "starting_structure": "a guess, made by putting other elements into another crystal's structure, with its cell estimated from like compounds, by learned potentials and a fit to DFT's volumes"}, "values": {"sites": {"Fr": {"Vzz_1e21_V_per_m2": 11.0, "asymmetry": 0.0}, "Hg": {"Vzz_1e21_V_per_m2": -25.3, "asymmetry": 0.0, "Vzz_axis": "along c (towards a neighbouring Cl)", "isotope": "201Hg", "quadrupole_coupling_size_MHz": 236, "highest_NQR_line_MHz": 118}, "Cl": {"Vzz_1e21_V_per_m2": 15.3, "asymmetry": 0.0, "isotope": "35Cl", "quadrupole_coupling_size_MHz": 30.3, "highest_NQR_line_MHz": 15.1}, "F": {"Vzz_1e21_V_per_m2": 7.98, "asymmetry": 0.13}}}, "ground_state": {"method": "r²SCAN+rVV10", "program": "dft", "energy_above_hull_meV_per_atom": 0, "magnetic_order": "none"}, "run_times": {"this_property": ["r²SCAN+rVV10 single point with electric field gradients (7 atoms, 243 k-points): 6 s on 4 vCPUs (Intel Xeon)."]}}